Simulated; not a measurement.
{"formula": "Ca2Zn(PO4)2·2H2O", "space_group": "P-1", "property": "band gap", "method": {"name": "HSE06, without phonons or spin–orbit coupling, but for the values that name the coupling", "program": "dft"}, "notes": ["Coordinates of k are in the reciprocal axes of the conventional cell."], "structure": {"cell": {"a": 5.474, "b": 5.721, "c": 6.75, "alpha": 107.24, "beta": 97.39, "gamma": 108.86}, "sites": [["Ca", "2i", 0.3486, 0.699, 0.2369], ["Zn", "1a", 0, 0, 0], ["H", "2i", 0.0821, 0.1691, 0.6859], ["H", "2i", 0.1458, 0.1255, 0.3969], ["P", "2i", 0.333, 0.6625, 0.7546], ["O", "2i", 0.0707, 0.9501, 0.278], ["O", "2i", 0.1015, 0.657, 0.8674], ["O", "2i", 0.2802, 0.3741, 0.6133], ["O", "2i", 0.3645, 0.8403, 0.6233], ["O", "2i", 0.4107, 0.2565, 0.0678]], "relaxed_in": "r²SCAN", "starting_structure": "a calculated one from the Materials Project"}, "values": {"band_gap_eV": 6.85, "gap_type": "indirect", "valence_top_at": "zone-boundary point k = (0, 0.5, −0.5)", "conduction_bottom_at": "Γ", "least_direct_gap_eV": 7.18, "least_direct_gap_at": "Γ", "band_gap_with_spin_orbit_eV": 6.85}, "ground_state": {"method": "r²SCAN", "program": "dft", "energy_above_hull_meV_per_atom": 0, "band_gap_eV": 5.64, "magnetic_order": "none"}, "notes_on_the_results": {"notes": ["Spin–orbit coupling doesn't change the gap in r²SCAN on this structure, and so is taken not to change HSE06's."], "on_the_method": {"known_error": "In our tests on 19 crystals other than halides to which it gave over 6 eV, HSE06 missed the measured gap, mostly an edge of absorption, by 0.65 eV on average, and was usually too narrow."}}, "run_times": {"this_property": ["HSE06 single point with band energies (19 atoms, 36 k-points, bands at 7 k-points): 20 s on 16 vCPUs (Intel Xeon).", "r²SCAN+SOC single point with band energies (19 atoms, 60 k-points, with a search for the band edges over many further k-points): 24 s on 16 vCPUs (Intel Xeon).", "Together these used 12 vCPU-minutes.", "Of these, the runs added for a study of the band edges with spin–orbit coupling (methods run: r²SCAN+SOC) used 6.4 vCPU-minutes.", "A calculation may also rest on runs that weren't added for it."]}}